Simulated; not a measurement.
{"formula": "CaV2O4", "space_group": "R3m", "property": "Bader charges", "method": {"name": "r²SCAN+U (U = 1 eV on V), with Bader's analysis of the density", "program": "our DFT code", "known_error": "In our tests on over 100 crystals, our DFT code's and VASP's mean charges of an element differed by 0.01 e in the median, and by about 0.3 e at most, in perchlorates, where our DFT code's match a calculation with all the electrons."}, "notes": ["Sites are numbered by element in the order of the structure's list, and are given only where an element's atoms differ by 0.05 e or more.", "A Bader charge is not an oxidation state: in a salt it's usually smaller, and in an alloy it also counts how the atoms share the space.", "Our own script averages the atoms' charges, and gives any maximum of the density on a bond between two like atoms of a non-metal or metalloid to those atoms.", "The remaining notes are on the crystal's structure and ground state.", "In our tests on oxides, the gap in r²SCAN with a U missed measured ones by 0.5 eV on average, and was about as often too wide as too narrow.", "r²SCAN+U can choose the wrong magnetic order, or give one to a crystal that really has none."], "caution": "The crystal's structure or ground state is in some doubt; see the notes after the results.", "structure": {"cell": {"a": 6.105, "c": 15.719}, "sites": [["Ca", "3a", 0, 0, 0], ["Ca", "3a", 0, 0, 0.3758], ["V", "3a", 0, 0, 0.6201], ["V", "9b", 0.1695, 0.8305, 0.8327], ["O", "3a", 0, 0, 0.2357], ["O", "3a", 0, 0, 0.7458], ["O", "9b", 0.1481, 0.8519, 0.1016], ["O", "9b", 0.1701, 0.8299, 0.5715]], "relaxed_in": "r²SCAN+U (U = 1 eV on V)", "starting_structure": "a calculated one from the Materials Project"}, "values": {"mean_charges_e": {"Ca": 1.55, "V": 1.91, "O": -1.34}, "charges_of_unlike_sites_e": {"O1": -1.33, "O2": -1.38, "O3": -1.31, "O4": -1.36}, "mean_basin_volumes_Å3": {"Ca": 11.8, "V": 8.8, "O": 13.8}}, "ground_state": {"method": "r²SCAN+U", "program": "our DFT code", "energy_above_hull_meV_per_atom": 136, "magnetic_order": "antiferromagnetic"}, "notes_on_the_results": {"notes": ["The remaining notes are on the crystal's structure and ground state.", "The crystal lies 136 meV per atom above another structure of this formula, one from the Materials Project in space group P2_1/c.", "In its magnetic order, a distortion strains the crystal by up to 0.5% and shifts atoms by up to 0.03 Å, which is averaged out in the structure that is given."]}, "run_times": {"this_property": ["Our DFT code, r²SCAN+U single point with Bader charges (28 atoms, 120 k-points, spin-polarised): 1.9 min on 16 vCPUs (AMD EPYC)."]}}